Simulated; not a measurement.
{"formula": "La3ZnGa", "space_group": "Cmcm", "property": "Bader charges", "method": {"name": "r²SCAN, with Bader's analysis of the density", "program": "our DFT code", "known_error": "In our tests on over 100 crystals, our DFT code's and VASP's mean charges of an element differed by 0.01 e in the median, and by about 0.3 e at most, in perchlorates, where our DFT code's match a calculation with all the electrons."}, "notes": ["Sites are numbered by element in the order of the structure's list, and are given only where an element's atoms differ by 0.05 e or more.", "A Bader charge is not an oxidation state: in a salt it's usually smaller, and in an alloy it also counts how the atoms share the space.", "Our own script averages the atoms' charges, and gives any maximum of the density on a bond between two like atoms of a non-metal or metalloid to those atoms.", "Electrons between the atoms, as in an electride, count as an atom's unless the density has a maximum there.", "The remaining notes are on the crystal's structure and ground state.", "r²SCAN can give a metal moments that are too large, or that the real one lacks, and can choose the wrong order."], "values": {"mean_charges_e": {"La": 0.85, "Zn": -1.08, "Ga": -1.46}, "charges_of_unlike_sites_e": {"La1": 0.69, "La2": 1.15, "La3": 0.71}, "mean_basin_volumes_Å3": {"La": 28.7, "Zn": 27.3, "Ga": 31.0}}, "structure": {"cell": {"a": 5.419, "b": 19.719, "c": 5.411}, "sites": [["La", "4c", 0, 0.0671, 0.25], ["La", "4c", 0, 0.2493, 0.25], ["La", "4c", 0, 0.4316, 0.25], ["Zn", "4c", 0, 0.6545, 0.25], ["Ga", "4c", 0, 0.8435, 0.25]], "relaxed_in": "r²SCAN", "starting_structure": "a calculated one from the Alexandria database"}, "ground_state": {"method": "r²SCAN", "program": "our DFT code", "energy_above_hull_meV_per_atom": 40, "magnetic_order": "ferromagnetic"}, "run_times": {"this_property": ["Our DFT code, r²SCAN single point with Bader charges (10 atoms, 336 k-points, spin-polarised): 48 s on 16 vCPUs (AMD EPYC)."]}}